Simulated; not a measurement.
{"series": "Guests making the same hops into vacancies of amorphous Ti₄₂C₁₇N₄₁: hop 1, between sites of Ti", "what_changes": "the guest", "about": "These values are gathered from the members' own records, and the series may have further members that aren't given here. A pair of members is compared in the methods that have both. The methods disagree on it if two put it in opposite orders, each by more than any stated margin, and it's otherwise too close to tell if one is within that margin. Signs are counted likewise. A percentage is null where the mean size is within the margin. Agreement between methods doesn't show that they're right.", "quantities": [{"quantity": "the energy of putting the guest on that site, against both elements, in eV", "methods_and_checks": ["Plane-wave PAW DFT, on paths that a learned potential proposed, in cells of 100 to 120 atoms that learned potentials quenched. The other methods are single points on them, and PBEsol's and RPBE's are scaled to their own volumes. This sort of host hasn't been checked. In metallic glasses, changes between guests in the main method's mean activation over the host's own atom missed those in measured activation energies of diffusion by 105% of their size. Sites differ, and one guest's barriers in one host scatter by a median 60% of their mean."], "members": [{"member": "Li", "note": "With no vacancy beside it, the guest slid 1.2 Å off the site.", "r²SCAN": 2.06, "PBEsol": 2.5, "RPBE": 1.72}, {"member": "Be", "r²SCAN": 2.6, "PBEsol": 2.89, "RPBE": 2.27}, {"member": "B", "r²SCAN": 3.53, "PBEsol": 3.68, "RPBE": 3.09}, {"member": "Na", "r²SCAN": 3.39, "PBEsol": 3.87, "RPBE": 3.22}, {"member": "Mg", "note": "With no vacancy beside it, the guest slid 1.2 Å off the site.", "r²SCAN": 1.69, "PBEsol": 2.09, "RPBE": 1.58}, {"member": "Al", "note": "With no vacancy beside it, the guest slid 1.3 Å off the site.", "r²SCAN": 1.3, "PBEsol": 1.55, "RPBE": 1.21}, {"member": "Si", "r²SCAN": 2.79, "PBEsol": 2.77, "RPBE": 2.59}, {"member": "P", "r²SCAN": 4.33, "PBEsol": 4.33, "RPBE": 4.02}, {"member": "K", "r²SCAN": 5.3, "PBEsol": 5.48, "RPBE": 5.15}, {"member": "V", "r²SCAN": 1.48, "PBEsol": 1.48, "RPBE": 1.41}, {"member": "Cr"}, {"member": "Mn"}, {"member": "Co"}, {"member": "Ni"}, {"member": "Cu", "r²SCAN": 4.11, "PBEsol": 4.35, "RPBE": 3.7}, {"member": "Zn", "r²SCAN": 3.78, "PBEsol": 4.02, "RPBE": 3.54}, {"member": "Ga", "r²SCAN": 3.86, "PBEsol": 3.9, "RPBE": 3.64}, {"member": "Ge", "r²SCAN": 5.05, "PBEsol": 4.82, "RPBE": 4.69}, {"member": "Y", "r²SCAN": 0.56, "PBEsol": 0.64, "RPBE": 0.56}, {"member": "Zr", "r²SCAN": -0.21, "PBEsol": -0.2, "RPBE": -0.18}, {"member": "Nb", "r²SCAN": 0.82, "PBEsol": 0.7, "RPBE": 0.75}, {"member": "Mo", "r²SCAN": 2.6, "PBEsol": 2.31, "RPBE": 2.38}, {"member": "Ru", "r²SCAN": 4.23, "PBEsol": 4.21, "RPBE": 3.86}, {"member": "Rh", "r²SCAN": 3.89, "PBEsol": 3.99, "RPBE": 3.54}, {"member": "Pd", "r²SCAN": 4.44, "PBEsol": 4.47, "RPBE": 4.08}, {"member": "Ag", "note": "With no vacancy beside it, the guest slid 2.1 Å off the site.", "r²SCAN": 5.07, "PBEsol": 5.27, "RPBE": 4.68}, {"member": "In", "r²SCAN": 4.63, "PBEsol": 4.76, "RPBE": 4.6}, {"member": "Sn", "r²SCAN": 5.26, "PBEsol": 5.14, "RPBE": 5.08}, {"member": "Sb", "r²SCAN": 6.3, "PBEsol": 6.04, "RPBE": 5.87}, {"member": "Hf", "r²SCAN": -0.31, "PBEsol": -0.27, "RPBE": -0.22}, {"member": "Ta", "r²SCAN": 0.62, "PBEsol": 0.48, "RPBE": 0.56}, {"member": "W", "r²SCAN": 2.56, "PBEsol": 2.17, "RPBE": 2.31}, {"member": "Re", "r²SCAN": 3.93, "PBEsol": 3.57, "RPBE": 3.65}, {"member": "Ir", "r²SCAN": 4.44, "PBEsol": 4.46, "RPBE": 4.03}, {"member": "Pt", "r²SCAN": 4.5, "PBEsol": 4.53, "RPBE": 4.14}, {"member": "Au", "r²SCAN": 5.69, "PBEsol": 5.6, "RPBE": 5.13}, {"member": "Bi", "r²SCAN": 7.1, "PBEsol": 6.75, "RPBE": 6.53}]}, {"quantity": "the guest's binding to the vacancy, positive where they attract, in eV", "methods_and_checks": ["Plane-wave PAW DFT, on paths that a learned potential proposed, in cells of 100 to 120 atoms that learned potentials quenched. The other methods are single points on them, and PBEsol's and RPBE's are scaled to their own volumes. This sort of host hasn't been checked. In metallic glasses, changes between guests in the main method's mean activation over the host's own atom missed those in measured activation energies of diffusion by 105% of their size. Sites differ, and one guest's barriers in one host scatter by a median 60% of their mean."], "members": [{"member": "Li", "note": "The guest's places with and without the vacancy are 1.1 Å apart, so the difference between two sites might count as binding."}, {"member": "Be", "note": "The guest's places with and without the vacancy are 1.3 Å apart, so the difference between two sites might count as binding."}, {"member": "B", "note": "The guest's places with and without the vacancy are 1.3 Å apart, so the difference between two sites might count as binding."}, {"member": "Na", "PBEsol": -0.04, "RPBE": -0.1}, {"member": "Mg", "note": "The guest's places with and without the vacancy are 1.0 Å apart, so the difference between two sites might count as binding."}, {"member": "Al", "note": "The guest's places with and without the vacancy are 1.4 Å apart, so the difference between two sites might count as binding."}, {"member": "Si", "r²SCAN": 1.17, "PBEsol": 1.13, "RPBE": 1.12}, {"member": "P", "r²SCAN": 1.46, "PBEsol": 1.5, "RPBE": 1.33}, {"member": "K", "note": "Its record lists a doubt.", "r²SCAN": 0.98, "PBEsol": 0.79, "RPBE": 1.03}, {"member": "V", "PBEsol": 0.28, "RPBE": 0.36}, {"member": "Cr"}, {"member": "Mn"}, {"member": "Co"}, {"member": "Ni"}, {"member": "Cu", "note": "The guest's places with and without the vacancy are 1.7 Å apart, so the difference between two sites might count as binding."}, {"member": "Zn", "note": "Its record lists a doubt.", "r²SCAN": -0.02, "PBEsol": 0.09, "RPBE": 0.04}, {"member": "Ga", "note": "Its record lists a doubt.", "r²SCAN": 0.47, "PBEsol": 0.48, "RPBE": 0.45}, {"member": "Ge", "note": "Its record lists a doubt.", "r²SCAN": 1.04, "PBEsol": 1.01, "RPBE": 0.98}, {"member": "Y", "note": "Its record lists a doubt.", "r²SCAN": 1.01, "PBEsol": 0.76, "RPBE": 0.95}, {"member": "Zr", "note": "Its record lists a doubt.", "r²SCAN": 0.3, "PBEsol": 0.18, "RPBE": 0.21}, {"member": "Nb", "r²SCAN": 0.06, "PBEsol": 0.16, "RPBE": 0.03}, {"member": "Mo", "r²SCAN": 0.03, "PBEsol": 0.12, "RPBE": 0.12}, {"member": "Ru", "r²SCAN": -0.21, "PBEsol": 0.13, "RPBE": -0.1}, {"member": "Rh", "note": "The guest's places with and without the vacancy are 1.7 Å apart, so the difference between two sites might count as binding."}, {"member": "Pd", "note": "The guest's places with and without the vacancy are 1.6 Å apart, so the difference between two sites might count as binding."}, {"member": "Ag", "note": "The guest's places with and without the vacancy are 2.1 Å apart, so the difference between two sites would count as binding."}, {"member": "In", "note": "Its record lists a doubt.", "r²SCAN": 0.58, "PBEsol": 0.56, "RPBE": 0.53}, {"member": "Sn", "note": "Its record lists a doubt.", "r²SCAN": 0.78, "PBEsol": 0.77, "RPBE": 0.74}, {"member": "Sb", "note": "Its record lists a doubt.", "r²SCAN": 1.54, "PBEsol": 1.44, "RPBE": 1.45}, {"member": "Hf", "note": "Its record lists a doubt.", "r²SCAN": 0.26, "PBEsol": 0.14, "RPBE": 0.19}, {"member": "Ta", "r²SCAN": 0.14, "PBEsol": 0.22, "RPBE": 0.09}, {"member": "W", "r²SCAN": 0.17, "PBEsol": 0.19, "RPBE": 0.2}, {"member": "Re", "r²SCAN": 0.32, "PBEsol": 0.45}, {"member": "Ir", "r²SCAN": -0.65, "PBEsol": -0.22, "RPBE": -0.61}, {"member": "Pt", "note": "The guest's places with and without the vacancy are 1.6 Å apart, so the difference between two sites might count as binding."}, {"member": "Au", "note": "Its record lists a doubt.", "r²SCAN": -0.12, "PBEsol": -0.07, "RPBE": -0.02}, {"member": "Bi", "note": "Its record lists a doubt.", "r²SCAN": 1.75, "PBEsol": 1.65, "RPBE": 1.56}]}, {"quantity": "the hop's barrier, in eV", "methods_and_checks": ["Plane-wave PAW DFT, on paths that a learned potential proposed, in cells of 100 to 120 atoms that learned potentials quenched. The other methods are single points on them, and PBEsol's and RPBE's are scaled to their own volumes. This sort of host hasn't been checked. In metallic glasses, changes between guests in the main method's mean activation over the host's own atom missed those in measured activation energies of diffusion by 105% of their size. Sites differ, and one guest's barriers in one host scatter by a median 60% of their mean."], "members": [{"member": "Li", "r²SCAN": 0.37, "PBEsol": 0.38, "RPBE": 0.35}, {"member": "Be", "note": "From both sites the guest relaxed to within 1 Å of one place, so it makes no hop between them."}, {"member": "B", "note": "From both sites the guest relaxed to within 1 Å of one place, so it makes no hop between them."}, {"member": "Na", "r²SCAN": 1.2, "PBEsol": 1.04, "RPBE": 1.1}, {"member": "Mg", "r²SCAN": 0.97, "PBEsol": 0.95, "RPBE": 0.92}, {"member": "Al", "r²SCAN": 0.42, "PBEsol": 0.5}, {"member": "Si", "r²SCAN": 0.74, "PBEsol": 0.51, "RPBE": 0.71}, {"member": "P", "note": "From both sites the guest relaxed to within 1 Å of one place, so it makes no hop between them."}, {"member": "K", "note": "Its record lists a doubt.", "r²SCAN": 1.73, "PBEsol": 1.44, "RPBE": 1.6}, {"member": "Ti", "r²SCAN": 1.7, "PBEsol": 1.65, "RPBE": 1.57}, {"member": "V", "r²SCAN": 1.39, "PBEsol": 1.74, "RPBE": 1.43}, {"member": "Cr"}, {"member": "Mn"}, {"member": "Co"}, {"member": "Ni"}, {"member": "Cu", "note": "From both sites the guest relaxed to within 1 Å of one place, so it makes no hop between them."}, {"member": "Zn", "note": "Its record lists a doubt.", "r²SCAN": 0.24, "PBEsol": 0.16, "RPBE": 0.22}, {"member": "Ga", "note": "Its record lists a doubt.", "r²SCAN": 0.31, "PBEsol": 0.21, "RPBE": 0.29}, {"member": "Ge", "note": "Its record lists a doubt.", "r²SCAN": 0.37, "RPBE": 0.35}, {"member": "Y", "note": "Its record lists a doubt.", "r²SCAN": 1.96, "PBEsol": 1.6, "RPBE": 1.81}, {"member": "Zr", "note": "Its record lists a doubt.", "r²SCAN": 2.07, "PBEsol": 1.93, "RPBE": 1.9}, {"member": "Nb", "r²SCAN": 2.39, "PBEsol": 2.4, "RPBE": 2.2}, {"member": "Mo", "r²SCAN": 1.9, "PBEsol": 2.28, "RPBE": 1.84}, {"member": "Ru", "r²SCAN": 1.07, "PBEsol": 1.5, "RPBE": 0.95}, {"member": "Rh", "r²SCAN": 1.46, "PBEsol": 1.15, "RPBE": 1.25}, {"member": "Pd", "note": "Its record lists a doubt.", "r²SCAN": 0.53, "PBEsol": 0.63}, {"member": "Ag", "r²SCAN": 0.45, "PBEsol": 0.28, "RPBE": 0.34}, {"member": "In", "note": "Its record lists a doubt.", "r²SCAN": 0.62, "PBEsol": 0.58, "RPBE": 0.51}, {"member": "Sn", "note": "Its record lists a doubt.", "r²SCAN": 0.69, "PBEsol": 0.7, "RPBE": 0.59}, {"member": "Sb", "note": "Its record lists a doubt.", "r²SCAN": 1.62, "PBEsol": 1.36, "RPBE": 1.42}, {"member": "Hf", "note": "Its record lists a doubt.", "r²SCAN": 2.25, "PBEsol": 2.08, "RPBE": 2.06}, {"member": "Ta", "r²SCAN": 2.68, "PBEsol": 2.64, "RPBE": 2.44}, {"member": "W", "r²SCAN": 2.22, "PBEsol": 2.64, "RPBE": 2.16}, {"member": "Re", "r²SCAN": 1.52, "PBEsol": 2.01, "RPBE": 1.51}, {"member": "Ir", "r²SCAN": 0.49, "PBEsol": 0.98, "RPBE": 0.28}, {"member": "Pt", "r²SCAN": 1.01, "PBEsol": 1.01, "RPBE": 0.78}, {"member": "Au", "note": "Its record lists a doubt.", "r²SCAN": 0.26, "PBEsol": 0.26, "RPBE": 0.28}, {"member": "Bi", "note": "Its record lists a doubt.", "r²SCAN": 1.53, "PBEsol": 1.34, "RPBE": 1.42}]}, {"quantity": "the energy of forming the vacancy beside the guest and making the hop, over that for the host's own atom, in eV", "methods_and_checks": ["Plane-wave PAW DFT, on paths that a learned potential proposed, in cells of 100 to 120 atoms that learned potentials quenched. The other methods are single points on them, and PBEsol's and RPBE's are scaled to their own volumes. This sort of host hasn't been checked. In metallic glasses, changes between guests in the main method's mean activation over the host's own atom missed those in measured activation energies of diffusion by 105% of their size. Sites differ, and one guest's barriers in one host scatter by a median 60% of their mean."], "members": [{"member": "Li", "note": "The guest's places with and without the vacancy are 1.1 Å apart, so the difference between two sites might count as binding."}, {"member": "Be", "note": "From both sites the guest relaxed to within 1 Å of one place, so it makes no hop between them."}, {"member": "B", "note": "From both sites the guest relaxed to within 1 Å of one place, so it makes no hop between them."}, {"member": "Na", "r²SCAN": -0.28, "PBEsol": -0.56, "RPBE": -0.37}, {"member": "Mg", "note": "The guest's places with and without the vacancy are 1.0 Å apart, so the difference between two sites might count as binding."}, {"member": "Al", "note": "The guest's places with and without the vacancy are 1.4 Å apart, so the difference between two sites might count as binding."}, {"member": "Si", "r²SCAN": -2.13, "PBEsol": -2.27, "RPBE": -1.99}, {"member": "P", "note": "From both sites the guest relaxed to within 1 Å of one place, so it makes no hop between them."}, {"member": "K", "note": "Its record lists a doubt.", "r²SCAN": -0.95, "PBEsol": -1.0, "RPBE": -1.0}, {"member": "V", "r²SCAN": -0.55, "PBEsol": -0.19, "RPBE": -0.49}, {"member": "Cr"}, {"member": "Mn"}, {"member": "Co"}, {"member": "Ni"}, {"member": "Cu", "note": "From both sites the guest relaxed to within 1 Å of one place, so it makes no hop between them."}, {"member": "Zn", "note": "Its record lists a doubt.", "r²SCAN": -1.44, "PBEsol": -1.58, "RPBE": -1.39}, {"member": "Ga", "note": "Its record lists a doubt.", "r²SCAN": -1.86, "PBEsol": -1.91, "RPBE": -1.73}, {"member": "Ge", "note": "Its record lists a doubt.", "r²SCAN": -2.38, "PBEsol": -2.42, "RPBE": -2.2}, {"member": "Y", "note": "Its record lists a doubt.", "r²SCAN": -0.76, "PBEsol": -0.81, "RPBE": -0.7}, {"member": "Zr", "note": "Its record lists a doubt.", "r²SCAN": 0.07, "PBEsol": 0.11, "RPBE": 0.13}, {"member": "Nb", "r²SCAN": 0.63, "PBEsol": 0.59, "RPBE": 0.6}, {"member": "Mo", "r²SCAN": 0.16, "PBEsol": 0.52, "RPBE": 0.15}, {"member": "Ru", "r²SCAN": -0.43, "PBEsol": -0.27, "RPBE": -0.51}, {"member": "Rh", "note": "The guest's places with and without the vacancy are 1.7 Å apart, so the difference between two sites might count as binding."}, {"member": "Pd", "note": "The guest's places with and without the vacancy are 1.6 Å apart, so the difference between two sites might count as binding."}, {"member": "Ag", "note": "The guest's places with and without the vacancy are 2.1 Å apart, so the difference between two sites would count as binding."}, {"member": "In", "note": "Its record lists a doubt.", "r²SCAN": -1.66, "PBEsol": -1.62, "RPBE": -1.59}, {"member": "Sn", "note": "Its record lists a doubt.", "r²SCAN": -1.8, "PBEsol": -1.72, "RPBE": -1.71}, {"member": "Sb", "note": "Its record lists a doubt.", "r²SCAN": -1.62, "PBEsol": -1.73, "RPBE": -1.6}, {"member": "Hf", "note": "Its record lists a doubt.", "r²SCAN": 0.29, "PBEsol": 0.29, "RPBE": 0.3}, {"member": "Ta", "r²SCAN": 0.84, "PBEsol": 0.78, "RPBE": 0.78}, {"member": "W", "r²SCAN": 0.35, "PBEsol": 0.8, "RPBE": 0.39}, {"member": "Re", "r²SCAN": -0.5, "PBEsol": -0.09, "RPBE": -0.5}, {"member": "Ir", "r²SCAN": -0.56, "RPBE": -0.68}, {"member": "Pt", "note": "The guest's places with and without the vacancy are 1.6 Å apart, so the difference between two sites might count as binding."}, {"member": "Au", "note": "Its record lists a doubt.", "r²SCAN": -1.32, "PBEsol": -1.32, "RPBE": -1.27}, {"member": "Bi", "note": "Its record lists a doubt.", "r²SCAN": -1.93, "PBEsol": -1.96, "RPBE": -1.71}]}]}